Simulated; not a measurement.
{"formula": "ZnSnO3", "space_group": "R3c", "property": "point defect", "of": {"defect": "interstitial O"}, "method": {"name": "HSE06 supercell at one k-point, with the atoms held where r²SCAN left them after a search in PBEsol, and corrected for its size", "program": "VASP 6.6.1, with our DFT code for the band gap and the permittivities, and pydefect 0.10.1 for the correction", "known_error": "This sort of defect wasn't checked systematically, but donors' levels deeper than 0.1 eV were 0.3 eV from measured ones on average, and anion vacancies' 0.5 eV."}, "notes": ["Charges from +2 to −2 were calculated, in a supercell of 80 atoms whose images lie 10.5 Å apart. There, at one mean-value k-point, away from Γ, VASP relaxed 16 defect structures with PBEsol, and then, with r²SCAN, the best at each charge that the defect held. A relaxation stops, often at its first step in the second functional, once it is predicted to gain under 4 meV more in the first or 8 meV in the second, and that gain is counted. One that runs out of steps may have up to 50 meV left. The size correction (after Kumagai and Oba) uses a static permittivity of 13 to 22 by axis.", "Each charge's spin was chosen in PBEsol, at a k-point that splits degenerate levels, so a higher one may be the true one. Only its likeliest places were calculated, so a lower one may have been missed. Only the nearest neighbours are listed, so longer bonds may be left out.", "The remaining notes are on the crystal's structure and ground state.", "The gap of an oxide of Zn, Cd, In or tetravalent Sn in r²SCAN is often half the real one."], "caution": "Some of these results are doubtful; see the notes after them.", "values": {"host_band_gap_eV": 3.14, "stable_charges": [1, 0, -2], "transition_levels": [{"charges": "+1/0", "above_valence_band_eV": 1.12, "below_conduction_band_eV": 2.03}, {"charges": "0/-2", "above_valence_band_eV": 2.73, "below_conduction_band_eV": 0.42}]}, "structure": {"cell": {"a": 5.27, "c": 14.02}, "sites": [["Zn", "6a", 0, 0, 0], ["Sn", "6a", 0, 0, 0.2179], ["O", "18b", 0.0358, 0.3569, 0.2876]], "relaxed_in": "r²SCAN", "starting_structure": "a calculated one from the Materials Project"}, "ground_state": {"method": "r²SCAN", "program": "our DFT code", "energy_above_hull_meV_per_atom": 32, "magnetic_order": "none"}, "notes_on_the_results": {"notes": ["VASP then ran HSE06 on five of the defect's structures and on the perfect cell, with the atoms held. Those are the states that were stable in r²SCAN or might become so, and the hybrid hasn't tested any other charge. The valence-band top is the perfect cell's highest level, moved by r²SCAN's step from its k-point to the true top, and the gap of 3.1 eV is HSE06's by our DFT code. These values leave out spin–orbit coupling, which hardly changes the ground state's gap.", "As the Fermi level rises through the gap, the defect's charge goes from +1 to 0, then −2. (+1/0) lies 1.12 eV above the valence-band top and 2.03 eV below the conduction-band bottom. (0/−2) lies 2.73 eV above the valence-band top and 0.42 eV below the conduction-band bottom. It takes more than one electron at once (negative U), and there the charge −1 lies 0.53 eV higher.", "Counting from the valence-band top, the study from r²SCAN's energies, in the same gap, has (+2/+1) at 0.58 eV; (+1/0) at 1.35 eV; (0/−2) at 2.66 eV.", "At a charge of −2, it has 2 Zn at 2.01 to 2.04 Å, 2 Sn at 2.13 Å and 3 O at 2.36 to 2.41 Å, and one O atom has moved 1.0 Å away from it. At a charge of 0, it has 1 O at 1.53 Å, and one O atom has moved 0.8 Å away from it. At a charge of +1, with one unpaired electron and 73% of the atoms' spin on two O, it has 1 O at 1.39 Å.", "At a charge of +2, HSE06 leaves a force of 2.0 eV/Å, net of any in the perfect cell, on an atom of a localised state that misses being stable by 0.11 eV, so that state might gain up to some tenths of an eV by relaxing.", "HSE06 often makes so wide a gap too narrow, by a few tenths of an eV or, in the widest, by over 2 eV, so levels may lie further from one edge or both than is given, and one just inside the true gap may be missed.", "The remaining notes are on the crystal's structure and ground state.", "Only estimates put some other structures of this formula higher, so one may still be lower. They rest partly on a stored DFT result in VASP's r²SCAN+rVV10, shifted by a fit to the scale of our DFT code's r²SCAN, and partly on a structure that a learned potential relaxed, and DFT didn't."]}, "run_times": {"this_property": ["Our DFT code, r²SCAN single point (10 atoms, 108 k-points): 4 s on 4 vCPUs (AMD EPYC).", "Our DFT code, HSE06 single point (10 atoms, 108 k-points): 14 s on 16 vCPUs (Intel Xeon).", "Our DFT code, r²SCAN single point with band energies (10 atoms, 196 k-points, bands at 4 k-points): 5 s on 4 vCPUs (AMD EPYC).", "Our DFT code, r²SCAN DFPT Γ-point phonons, permittivity and Born charges with their ground state (10 atoms, 5×5×5 k-mesh, further k-points of its own for the field's response): 28 s on 16 vCPUs (AMD EPYC).", "pydefect, finite-size charge corrections, 19 runs: 2 s each on 4 vCPUs, summing to 38 s.", "Its runs, timed or not, include those on the perfect crystal, and the semilocal search for the defect's structures."]}}